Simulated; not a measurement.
{"formula": "Sn4SbTeSe2", "space_group": "P2/m", "property": "relaxed structure and formation energy", "method": {"name": "r²SCAN+rVV10", "program": "dft"}, "notes": ["A learned potential took the relaxation's first steps, and DFT finished it. No distortion of lower symmetry was looked for, except any that an order of spins or orbitals brings, so the crystal may be unstable against one.", "The values with spin–orbit coupling rest on a further run, with no atom moved. All the others leave it out.", "The hull is built from a list of measured and predicted phases of these elements, in the same method. Most of those were relaxed by a learned potential and then loosely by DFT, which in a few left the potential's cell as it was.", "The states at the Fermi level are averaged over about 0.1 eV.", "A label such as Sn1 counts that element's sites, in the structure's order.", "Our list of phases has no other structure of this formula, so none was compared."], "structure": {"cell": {"a": 7.404, "b": 4.307, "c": 7.491, "beta": 109.57}, "sites": [["Sn", "2m", 0.2626, 0, 0.7595], ["Sn", "2n", 0.2561, 0.5, 0.2458], ["Sb", "1a", 0, 0, 0], ["Te", "1f", 0, 0.5, 0.5], ["Se", "1e", 0.5, 0.5, 0], ["Se", "1g", 0.5, 0, 0.5]], "relaxed_in": "r²SCAN+rVV10", "before_relaxation": {"source": "a calculated one from the Alexandria database", "space_group": "P2/m", "cell": {"a": 7.512, "b": 4.354, "c": 7.561, "beta": 109.42}, "sites": [["Sn", "2m", 0.2634, 0, 0.7585], ["Sn", "2n", 0.2555, 0.5, 0.2453], ["Sb", "1a", 0, 0, 0], ["Te", "1f", 0, 0.5, 0.5], ["Se", "1e", 0.5, 0.5, 0], ["Se", "1g", 0.5, 0, 0.5]]}}, "values": {"formation_energy_eV_per_atom": -0.252, "energy_above_hull_meV_per_atom": 62, "cohesive_energy_eV_per_atom": 3.32, "band_gap_eV": 0.0, "states_at_fermi_level_per_eV_per_atom": 0.38, "unenhanced_sommerfeld_coefficient_mJ_per_K2_per_mol_of_atoms": 0.89, "density_g_per_cm3": 6.51, "volume_Å3_per_atom": 28.13, "magnetic_order": "none", "formation_energy_with_spin_orbit_eV_per_atom": -0.244, "band_gap_with_spin_orbit_eV": 0.0, "states_at_fermi_level_with_spin_orbit_per_eV_per_atom": 0.38, "dimensions_of_bonding": 3, "is_polar": false, "nearest_neighbours_Å": {"Sn–Se": 2.98, "Sn–Sb": 3.05, "Sn–Te": 3.1}, "neighbours": {"Sn1": "3 Se (2 at 2.98 and 1 at 3.03 Å), 1 Sb at 3.06 Å and 2 Te at 3.11 Å", "Sn2": "3 Se (1 at 2.98 and 2 at 3.04 Å), 2 Sb at 3.05 Å and 1 Te at 3.10 Å [SnSe₃Te, with angles of 88, 90, 92 and 180°]", "Sb": "6 Sn (4 at 3.05 and 2 at 3.06 Å) [octahedron]", "Te": "6 Sn (2 at 3.10 and 4 at 3.11 Å)", "Se1": "6 Sn at 2.98 Å", "Se2": "6 Sn (2 at 3.03 and 4 at 3.04 Å)"}, "lowest_mixture_of_other_formulas": [{"formula": "SnSe", "space_group": "Pnma", "share_of_atoms": 0.5, "formation_energy_eV_per_atom": -0.478, "structure_is_from": "the Materials Project"}, {"formula": "SnTe", "space_group": "Fm-3m", "share_of_atoms": 0.25, "formation_energy_eV_per_atom": -0.283, "structure_is_from": "the Materials Project"}, {"formula": "SnSb", "space_group": "C2/m", "share_of_atoms": 0.25, "formation_energy_eV_per_atom": -0.014, "structure_is_by_analogy": true}], "energy_above_that_mixture_meV_per_atom": 62}, "notes_on_the_results": {"notes": ["Through its 2 Te and 3 Se, Sn1 shares edges with 8 Sn, and corners with 9 Sn (Sn–Se/Te–Sn 90 to 180°). Through its 1 Te and 3 Se, Sn2 shares edges with 5 Sn, and corners with 10 Sn (Sn–Se/Te–Sn 90 to 180°). That count leaves out Sb.", "The formation energy is relative to grey Sn, rhombohedral Sb, trigonal Te and trigonal Se.", "No moments survive from a start with parallel spins."], "on_the_method": {"known_error": "On compounds with a large volume per atom in our tests, it missed measured formation enthalpies by 0.06 eV per atom and volumes by 1.7% on average. Its competing phases and elements may have used any of our builds. Put on one zero, their energies agreed within 0.13 meV per atom in nine of ten, but about one magnetic run in fifty ended in another state."}}, "run_times": {"relaxation_and_ground_state": ["The learned potential PET-MAD, first guess at the structure, which DFT may not use (8 atoms): 13 s on 4 vCPUs (AMD EPYC).", "r²SCAN+rVV10 single point, 2 runs (8 atoms): 10 s (128 k-points, light settings) and 19 s (48 k-points, spin-polarised) on 4 vCPUs (AMD EPYC).", "r²SCAN+rVV10 single point, 2 runs (8 atoms): 9 s (128 k-points, spin-polarised, light settings) and 13 s (384 k-points) on 16 vCPUs (AMD EPYC).", "r²SCAN+rVV10 relaxation (8 atoms, 168 k-points, 6 steps): 14 s on 16 vCPUs (AMD EPYC).", "r²SCAN+rVV10 single point with band energies (8 atoms, 224 k-points, bands at 311 k-points): 14 s on 16 vCPUs (AMD EPYC).", "r²SCAN+rVV10 single point with density of states (8 atoms, 80 k-points, 640-point k-mesh for the density of states): 10 s on 16 vCPUs (AMD EPYC).", "r²SCAN+rVV10+SOC single point with density of states (8 atoms, 80 k-points, 640-point k-mesh for the density of states): 36 s on 16 vCPUs (AMD EPYC).", "Together these used 28 vCPU-minutes."]}}